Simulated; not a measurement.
{"material": "β-Al₁.₂₅Ga₀.₇₅O₃/β-AlIn₀.₅Ga₀.₅O₃ on β-AlIn₀.₂₅Ga₀.₇₅O₃(010)", "family": "junctions of β-Ga₂O₃'s alloys", "design": {"substrate": "beta-AlIn0.25Ga0.75O3", "face": "010", "first": "beta-Al1.25Ga0.75O3", "second": "beta-AlIn0.5Ga0.5O3"}, "junction": "β-Al₁.₂₅Ga₀.₇₅O₃/β-AlIn₀.₅Ga₀.₅O₃ on β-AlIn₀.₂₅Ga₀.₇₅O₃(010)", "structure": "β-gallia", "substrate": "β-AlIn₀.₂₅Ga₀.₇₅O₃", "face": "(010)", "method": {"program": "dft", "version": "0.2.0 for most permittivities and relaxations of superlattices", "settings": "PAW at 520 eV. Each layer is relaxed in r²SCAN as a strained bulk crystal. Its band edges are those of a dielectric-dependent hybrid, which is PBE0 with its share of exact exchange set once to the inverse of the layer's electronic permittivity in r²SCAN. r²SCAN adds the shifts from a finer k-mesh and from spin–orbit coupling. The potentials at the atoms of an r²SCAN superlattice line up the two layers, whose middles are held while the interfaces relax, and the barriers are the mean of its two interfaces'."}, "check_against_measurements": {"summary": "The barrier for electrons was compared with 10 measured junctions of β-(Al,Ga)₂O₃ on β-Ga₂O₃ (Bhuiyan et al., 2020, 2021 and 2023; Wakabayashi et al., 2018), each a valence offset from photoemission plus measured gaps, with up to 52% Al, which was rounded to eighths. Its mean error was 0.07 eV in a value and 0.12 eV in a change between two junctions, but nine of the ten come from one laboratory and are uncertain by 0.15 to 0.2 eV, and four are on (100), which isn't offered here since its calculated value depends by up to 0.2 eV on where the alloy's cell is cut. The barrier for holes, on which the type of alignment rests, failed its check, and the face's effect, alloys with In or more Al, other substrates and the gaps are unchecked.", "properties": {"barrier for electrons": {"bar": "met", "least_change_taken_as_resolved": "0.2 eV"}}, "failed": {"barrier for holes": "an error in a change of 0.133 eV, against a bar of 0.06 and 0.125 for predicting no change"}}, "warnings": "An alloy is one small ordered cell, the interfaces are undoped, and the atoms don't vibrate. Whether a layer could be grown, or would relax its strain, separate or take another structure, is untested.", "definitions": "The barrier for electrons is the second layer's conduction edge less the first's, and that for holes is the first's valence edge less the second's. Of the four methods, the last is the result, and the only one that the check against measurements speaks of. The substrate only sets the lattice in the plane. Strain is positive under tension, against a lattice that in an alloy is interpolated linearly between calculated ones.", "barriers_from_the_first_layer_into_the_second_eV": {"r²SCAN": {"electrons": -1.203, "holes": 0.181}, "HSE06": {"electrons": -1.231, "holes": 0.137}, "dielectric-dependent hybrid": {"electrons": -1.313, "holes": 0.017}, "that hybrid with spin–orbit coupling": {"electrons": -1.313, "holes": 0.018}}, "calculated_alignment": "between straddling and staggered, as one barrier is under 0.1 eV", "layers": [{"material": "β-Al₁.₂₅Ga₀.₇₅O₃", "is_an_ordered_model_of_an_alloy": true, "strains_along_the_cell_vectors_in_the_plane_percent": [1.35, 1.99], "principal_strains_in_the_plane_percent": [1.21, 2.36], "strain_along_the_growth_percent": -1.42, "mean_bonds_A": {"Al–O": 1.942, "Al–O in tetrahedra": 1.793, "Ga–O in tetrahedra": 1.848}, "electronic_permittivity_r2scan": 3.27, "share_of_exact_exchange": 0.306, "orbitals_of_the_edges_r2scan": {"valence": {"O 2p": 0.979, "Al 3p": 0.006, "Ga 4p": 0.006}, "conduction": {"O 2s": 0.298, "O 2p": 0.069, "Al 3s": 0.232, "Al 3p": 0.005, "Ga 4s": 0.378, "Ga 4p": 0.017}}, "gap_eV": {"r²SCAN": 3.998, "HSE06": 5.134, "dielectric-dependent hybrid": 6.466, "that hybrid with spin–orbit coupling": 6.467}, "structure_before_relaxing_A": {"symbols": ["O", "O", "O", "O", "O", "O", "O", "O", "O", "O", "O", "O", "Al", "Al", "Al", "Al", "Al", "Ga", "Ga", "Ga"], "cell": [[5.767, 0.0, 0.0], [-2.839253, 11.878384, 0.0], [0.0, 0.0, 2.926825]], "positions": [[0.165893, 1.959933, 0.0], [2.75563, 2.05496, 0.0], [0.07385, 5.891679, 0.0], [2.853898, 5.986706, 0.0], [0.172117, 9.823424, 0.0], [2.761854, 9.918451, 0.0], [4.273524, 0.047514, 1.463412], [1.591743, 3.884232, 1.463412], [4.18148, 3.979259, 1.463412], [-1.253733, 7.899126, 1.463412], [1.336004, 7.994153, 1.463412], [-1.345777, 11.830871, 1.463412], [2.990816, 4.038651, 0.0], [-0.063069, 7.839734, 0.0], [1.356558, 1.900541, 1.463412], [1.57119, 9.977843, 1.463412], [4.329232, 1.069055, 0.0], [-1.401485, 10.80933, 0.0], [0.018141, 4.870138, 1.463412], [2.909606, 7.008247, 1.463412]]}, "structure_after_relaxing_A": {"symbols": ["O", "O", "O", "O", "O", "O", "O", "O", "O", "O", "O", "O", "Al", "Al", "Al", "Al", "Al", "Ga", "Ga", "Ga"], "cell": [[5.767, 0.0, 0.0], [-2.839253, 11.878384, 0.0], [0.0, 0.0, 2.916067]], "positions": [[0.168905, 1.880025, 0.0], [2.787966, 2.051893, 0.0], [0.081502, 5.96139, 0.0], [2.851194, 5.905543, 0.0], [0.183528, 9.812878, 0.0], [2.704427, 9.973463, 0.0], [4.276585, 0.064064, 1.458034], [1.593022, 3.82359, 1.458034], [4.145138, 3.992461, 1.458034], [-1.211926, 7.88847, 1.458034], [1.332884, 8.037473, 1.458034], [-1.330535, 11.8904, 1.458034], [2.962433, 4.01341, 0.0], [-0.018022, 7.843062, 0.0], [1.374811, 1.875672, 1.458034], [1.527232, 10.028018, 1.458034], [4.33726, 1.073116, 0.0], [-1.420792, 10.798403, 0.0], [0.00749, 4.853802, 1.458034], [2.92437, 7.01671, 1.458034]]}}, {"material": "β-AlIn₀.₅Ga₀.₅O₃", "is_an_ordered_model_of_an_alloy": true, "strains_along_the_cell_vectors_in_the_plane_percent": [-0.89, -1.47], "principal_strains_in_the_plane_percent": [-1.8, -0.76], "strain_along_the_growth_percent": 1.26, "mean_bonds_A": {"In–O": 2.126, "Al–O": 1.971, "Al–O in tetrahedra": 1.784, "Ga–O in tetrahedra": 1.829}, "electronic_permittivity_r2scan": 3.44, "share_of_exact_exchange": 0.291, "orbitals_of_the_edges_r2scan": {"valence": {"O 2p": 0.968, "Al 3p": 0.019}, "conduction": {"O 2s": 0.267, "O 2p": 0.132, "In 5s": 0.215, "In 5p": 0.022, "Al 3s": 0.103, "Al 3p": 0.01, "Ga 4s": 0.241, "Ga 4p": 0.01}}, "gap_eV": {"r²SCAN": 2.975, "HSE06": 4.039, "dielectric-dependent hybrid": 5.17, "that hybrid with spin–orbit coupling": 5.172}, "structure_before_relaxing_A": {"symbols": ["O", "O", "O", "O", "O", "O", "O", "O", "O", "O", "O", "O", "In", "In", "Al", "Al", "Al", "Al", "Ga", "Ga"], "cell": [[5.767, 0.0, 0.0], [-2.839253, 11.878384, 0.0], [0.0, 0.0, 3.0918]], "positions": [[0.165893, 1.959933, 0.0], [2.75563, 2.05496, 0.0], [0.07385, 5.891679, 0.0], [2.853898, 5.986706, 0.0], [0.172117, 9.823424, 0.0], [2.761854, 9.918451, 0.0], [4.273524, 0.047514, 1.5459], [1.591743, 3.884232, 1.5459], [4.18148, 3.979259, 1.5459], [-1.253733, 7.899126, 1.5459], [1.336004, 7.994153, 1.5459], [-1.345777, 11.830871, 1.5459], [2.990816, 4.038651, 0.0], [-0.063069, 7.839734, 0.0], [1.356558, 1.900541, 1.5459], [1.57119, 9.977843, 1.5459], [4.329232, 1.069055, 0.0], [-1.401485, 10.80933, 0.0], [0.018141, 4.870138, 1.5459], [2.909606, 7.008247, 1.5459]]}, "structure_after_relaxing_A": {"symbols": ["O", "O", "O", "O", "O", "O", "O", "O", "O", "O", "O", "O", "In", "In", "Al", "Al", "Al", "Al", "Ga", "Ga"], "cell": [[5.767, 0.0, 0.0], [-2.839253, 11.878384, 0.0], [0.0, 0.0, 3.106541]], "positions": [[0.162556, 1.732733, 0.0], [2.70968, 1.801446, 0.0], [0.097646, 5.785681, 0.0], [2.830102, 6.092703, -0.0], [0.218067, 10.076938, -0.0], [2.765192, 10.145651, 0.0], [4.303423, 0.118022, 1.553271], [1.46151, 3.640113, 1.553271], [4.287853, 3.83296, 1.553271], [-1.360105, 8.045424, 1.553271], [1.466238, 8.238271, 1.553271], [-1.375676, 11.760362, 1.553271], [2.931114, 3.946805, 0.0], [-0.003366, 7.93158, -0.0], [1.28759, 1.702236, 1.553271], [1.640157, 10.176149, 1.553271], [4.317476, 0.980122, 0.0], [-1.389728, 10.898262, -0.0], [0.029156, 4.791092, 1.553271], [2.898591, 7.087293, 1.553271]]}}], "superlattice": {"thicknesses_A": {"β-Al₁.₂₅Ga₀.₇₅O₃": 10.2, "β-AlIn₀.₅Ga₀.₅O₃": 10.9}, "atoms_held": [2, 5, 9, 12, 16, 19, 22, 25, 29, 32, 36, 39, 44, 47, 50, 53, 58, 61, 64, 67, 71, 74, 78, 81, 85, 88, 93, 96, 100, 103, 107, 110, 113, 116, 121, 124, 127, 130, 135, 138], "structure_before_relaxing_A": {"symbols": ["O", "O", "O", "O", "O", "O", "O", "O", "O", "O", "O", "O", "O", "O", "O", "O", "O", "O", "O", "O", "O", "O", "O", "O", "O", "O", "O", "O", "O", "O", "O", "O", "O", "O", "O", "O", "O", "O", "O", "O", "O", "O", "Al", "Al", "Al", "Al", "Al", "Al", "Al", "Al", "Al", "Al", "Al", "Al", "Al", "Al", "Al", "Al", "Al", "Al", "Ga", "Ga", "Ga", "Ga", "Ga", "Ga", "Ga", "Ga", "Ga", "Ga", "O", "O", "O", "O", "O", "O", "O", "O", "O", "O", "O", "O", "O", "O", "O", "O", "O", "O", "O", "O", "O", "O", "O", "O", "O", "O", "O", "O", "O", "O", "O", "O", "O", "O", "O", "O", "O", "O", "O", "O", "O", "O", "In", "In", "In", "In", "In", "In", "In", "Al", "Al", "Al", "Al", "Al", "Al", "Al", "Al", "Al", "Al", "Al", "Al", "Al", "Al", "Ga", "Ga", "Ga", "Ga", "Ga", "Ga", "Ga"], "cell": [[5.767, 0.0, 0.0], [-2.839253, 11.878384, 0.0], [0.0, 0.0, 21.079128]], "positions": [[0.168905, 1.880025, -0.0], [0.168905, 1.880025, 2.916067], [0.168905, 1.880025, 5.832134], [0.168905, 1.880025, 8.748201], [2.787966, 2.051893, 2.916067], [2.787966, 2.051893, 5.832134], [2.787966, 2.051893, 8.748201], [0.081502, 5.96139, -0.0], [0.081502, 5.96139, 2.916067], [0.081502, 5.96139, 5.832134], [0.081502, 5.96139, 8.748201], [2.851194, 5.905543, 2.916067], [2.851194, 5.905543, 5.832134], [2.851194, 5.905543, 8.748201], [0.183528, 9.812878, -0.0], [0.183528, 9.812878, 2.916067], [0.183528, 9.812878, 5.832134], [0.183528, 9.812878, 8.748201], [2.704427, 9.973463, 2.916067], [2.704427, 9.973463, 5.832134], [2.704427, 9.973463, 8.748201], [4.276585, 0.064064, 1.458034], [4.276585, 0.064064, 4.374101], [4.276585, 0.064064, 7.290168], [1.593022, 3.82359, 1.458034], [1.593022, 3.82359, 4.374101], [1.593022, 3.82359, 7.290168], [1.593022, 3.82359, 10.206235], [4.145138, 3.992461, 1.458034], [4.145138, 3.992461, 4.374101], [4.145138, 3.992461, 7.290168], [-1.211926, 7.88847, 1.458034], [-1.211926, 7.88847, 4.374101], [-1.211926, 7.88847, 7.290168], [-1.211926, 7.88847, 10.206235], [1.332884, 8.037473, 1.458034], [1.332884, 8.037473, 4.374101], [1.332884, 8.037473, 7.290168], [1.508718, 0.012016, 1.458034], [1.508718, 0.012016, 4.374101], [1.508718, 0.012016, 7.290168], [1.508718, 0.012016, 10.206235], [2.962433, 4.01341, -0.0], [2.962433, 4.01341, 2.916067], [2.962433, 4.01341, 5.832134], [2.962433, 4.01341, 8.748201], [-0.018022, 7.843062, 2.916067], [-0.018022, 7.843062, 5.832134], [-0.018022, 7.843062, 8.748201], [1.374811, 1.875672, 1.458034], [1.374811, 1.875672, 4.374101], [1.374811, 1.875672, 7.290168], [1.527232, 10.028018, 1.458034], [1.527232, 10.028018, 4.374101], [1.527232, 10.028018, 7.290168], [1.527232, 10.028018, 10.206235], [4.33726, 1.073116, -0.0], [4.33726, 1.073116, 2.916067], [4.33726, 1.073116, 5.832134], [4.33726, 1.073116, 8.748201], [-1.420792, 10.798403, 2.916067], [-1.420792, 10.798403, 5.832134], [-1.420792, 10.798403, 8.748201], [0.00749, 4.853802, 1.458034], [0.00749, 4.853802, 4.374101], [0.00749, 4.853802, 7.290168], [2.92437, 7.01671, 1.458034], [2.92437, 7.01671, 4.374101], [2.92437, 7.01671, 7.290168], [2.92437, 7.01671, 10.206235], [0.162556, 1.732733, 11.759505], [0.162556, 1.732733, 14.866046], [0.162556, 1.732733, 17.972587], [2.70968, 1.801446, 11.759505], [2.70968, 1.801446, 14.866046], [2.70968, 1.801446, 17.972587], [2.70968, 1.801446, -0.0], [0.097646, 5.785681, 11.759505], [0.097646, 5.785681, 14.866046], [0.097646, 5.785681, 17.972587], [2.830102, 6.092703, 11.759505], [2.830102, 6.092703, 14.866046], [2.830102, 6.092703, 17.972587], [2.830102, 6.092703, -0.0], [0.218067, 10.076938, 11.759505], [0.218067, 10.076938, 14.866046], [0.218067, 10.076938, 17.972587], [2.765192, 10.145651, 11.759505], [2.765192, 10.145651, 14.866046], [2.765192, 10.145651, 17.972587], [2.765192, 10.145651, -0.0], [4.303423, 0.118022, 10.206235], [4.303423, 0.118022, 13.312776], [4.303423, 0.118022, 16.419317], [4.303423, 0.118022, 19.525858], [1.46151, 3.640113, 13.312776], [1.46151, 3.640113, 16.419317], [1.46151, 3.640113, 19.525858], [4.287853, 3.83296, 10.206235], [4.287853, 3.83296, 13.312776], [4.287853, 3.83296, 16.419317], [4.287853, 3.83296, 19.525858], [-1.360105, 8.045424, 13.312776], [-1.360105, 8.045424, 16.419317], [-1.360105, 8.045424, 19.525858], [1.466238, 8.238271, 10.206235], [1.466238, 8.238271, 13.312776], [1.466238, 8.238271, 16.419317], [1.466238, 8.238271, 19.525858], [-1.375676, 11.760362, 13.312776], [-1.375676, 11.760362, 16.419317], [-1.375676, 11.760362, 19.525858], [2.931114, 3.946805, 11.759505], [2.931114, 3.946805, 14.866046], [2.931114, 3.946805, 17.972587], [-0.003366, 7.93158, 11.759505], [-0.003366, 7.93158, 14.866046], [-0.003366, 7.93158, 17.972587], [-0.003366, 7.93158, -0.0], [1.28759, 1.702236, 10.206235], [1.28759, 1.702236, 13.312776], [1.28759, 1.702236, 16.419317], [1.28759, 1.702236, 19.525858], [1.640157, 10.176149, 13.312776], [1.640157, 10.176149, 16.419317], [1.640157, 10.176149, 19.525858], [4.317476, 0.980122, 11.759505], [4.317476, 0.980122, 14.866046], [4.317476, 0.980122, 17.972587], [-1.389728, 10.898262, 11.759505], [-1.389728, 10.898262, 14.866046], [-1.389728, 10.898262, 17.972587], [-1.389728, 10.898262, -0.0], [0.029156, 4.791092, 10.206235], [0.029156, 4.791092, 13.312776], [0.029156, 4.791092, 16.419317], [0.029156, 4.791092, 19.525858], [2.898591, 7.087293, 13.312776], [2.898591, 7.087293, 16.419317], [2.898591, 7.087293, 19.525858]]}, "structure_after_relaxing_A": {"symbols": ["O", "O", "O", "O", "O", "O", "O", "O", "O", "O", "O", "O", "O", "O", "O", "O", "O", "O", "O", "O", "O", "O", "O", "O", "O", "O", "O", "O", "O", "O", "O", "O", "O", "O", "O", "O", "O", "O", "O", "O", "O", "O", "Al", "Al", "Al", "Al", "Al", "Al", "Al", "Al", "Al", "Al", "Al", "Al", "Al", "Al", "Al", "Al", "Al", "Al", "Ga", "Ga", "Ga", "Ga", "Ga", "Ga", "Ga", "Ga", "Ga", "Ga", "O", "O", "O", "O", "O", "O", "O", "O", "O", "O", "O", "O", "O", "O", "O", "O", "O", "O", "O", "O", "O", "O", "O", "O", "O", "O", "O", "O", "O", "O", "O", "O", "O", "O", "O", "O", "O", "O", "O", "O", "O", "O", "In", "In", "In", "In", "In", "In", "In", "Al", "Al", "Al", "Al", "Al", "Al", "Al", "Al", "Al", "Al", "Al", "Al", "Al", "Al", "Ga", "Ga", "Ga", "Ga", "Ga", "Ga", "Ga"], "cell": [[5.767, 0.0, 0.0], [-2.839253, 11.878384, 0.0], [0.0, 0.0, 21.079128]], "positions": [[0.182915, 1.816318, -0.075576], [0.180548, 1.868711, 2.891623], [0.168905, 1.880025, 5.832134], [0.183425, 1.816637, 8.777888], [2.786585, 2.036061, 2.916887], [2.787966, 2.051893, 5.832134], [2.787082, 2.016138, 8.742108], [0.079091, 5.783603, -0.073442], [0.076769, 5.940022, 2.884807], [0.081502, 5.96139, 5.832134], [0.099138, 5.987369, 8.771924], [2.816916, 5.862603, 2.933628], [2.851194, 5.905543, 5.832134], [2.83236, 5.880134, 8.771304], [0.198895, 10.025763, -0.049973], [0.186579, 9.831283, 2.912477], [0.183528, 9.812878, 5.832134], [0.186192, 9.842768, 8.740352], [2.701872, 10.035263, 2.909727], [2.704427, 9.973463, 5.832134], [2.694812, 10.030533, 8.774141], [4.287727, 0.102952, 1.431713], [4.276585, 0.064064, 4.374101], [4.27671, 0.073725, 7.294089], [1.585023, 3.778587, 1.437922], [1.593022, 3.82359, 4.374101], [1.587162, 3.81666, 7.28673], [1.537833, 3.740208, 10.117638], [4.110225, 3.964934, 1.46558], [4.145138, 3.992461, 4.374101], [4.150092, 3.99844, 7.264775], [-1.332143, 7.90356, 1.643118], [-1.211926, 7.88847, 4.374101], [-1.216034, 7.878315, 7.260838], [-1.287227, 7.951923, 10.034612], [1.39688, 8.088349, 1.556247], [1.332884, 8.037473, 4.374101], [1.339014, 8.039728, 7.285169], [1.503015, -0.02121, 1.36927], [1.508718, 0.012016, 4.374101], [1.509835, -0.003986, 7.307125], [1.479577, -0.052132, 10.3242], [2.929638, 3.93808, 0.0157], [2.949721, 3.981689, 2.931682], [2.962433, 4.01341, 5.832134], [2.950562, 3.965383, 8.692693], [-0.017621, 7.859442, 2.961797], [-0.018022, 7.843062, 5.832134], [-0.009609, 7.893032, 8.688842], [1.375577, 1.827472, 1.413267], [1.374811, 1.875672, 4.374101], [1.374586, 1.846507, 7.304204], [1.575469, 10.101799, 1.419486], [1.527232, 10.028018, 4.374101], [1.532007, 10.05698, 7.303181], [1.56873, 10.104256, 10.277601], [4.336066, 1.062162, -0.065492], [4.343818, 1.070446, 2.909962], [4.33726, 1.073116, 5.832134], [4.337225, 1.060154, 8.77189], [-1.408381, 10.819952, 2.884008], [-1.420792, 10.798403, 5.832134], [-1.41573, 10.811737, 8.798954], [-0.0122, 4.779265, 1.454868], [0.00749, 4.853802, 4.374101], [0.008412, 4.868855, 7.302847], [2.882308, 6.950898, 1.470193], [2.92437, 7.01671, 4.374101], [2.924264, 7.001821, 7.300949], [2.905158, 7.056496, 10.182208], [0.150996, 1.800899, 11.783437], [0.162556, 1.732733, 14.866046], [0.156712, 1.783925, 17.972726], [2.720181, 1.855138, 11.762722], [2.70968, 1.801446, 14.866046], [2.714579, 1.819454, 17.976175], [2.777039, 1.99657, -0.031622], [0.082501, 5.741778, 11.7835], [0.097646, 5.785681, 14.866046], [0.032896, 5.728324, 17.996058], [2.858778, 6.136208, 11.78233], [2.830102, 6.092703, 14.866046], [2.7822, 6.072962, 17.938448], [2.82647, 5.896478, -0.065654], [0.199686, 10.028211, 11.747278], [0.218067, 10.076938, 14.866046], [0.214984, 10.054541, 17.980394], [2.760132, 10.089783, 11.777692], [2.765192, 10.145651, 14.866046], [2.764611, 10.149071, 17.960885], [2.768466, 10.091913, -0.065928], [4.281718, 0.090332, 10.253951], [4.299479, 0.106065, 13.310885], [4.303423, 0.118022, 16.419317], [4.298052, 0.117373, 19.511457], [1.486141, 3.649675, 13.30292], [1.46151, 3.640113, 16.419317], [1.537698, 3.693051, 19.629434], [4.217675, 3.928763, 10.044017], [4.281596, 3.818749, 13.301715], [4.287853, 3.83296, 16.419317], [4.164392, 3.879504, 19.709937], [-1.356207, 8.069998, 13.298964], [-1.360105, 8.045424, 16.419317], [-1.414952, 8.002912, 19.515929], [1.387992, 8.125196, 10.125588], [1.440743, 8.231849, 13.301593], [1.466238, 8.238271, 16.419317], [1.449843, 8.189283, 19.520818], [-1.376742, 11.77285, 13.320897], [-1.375676, 11.760362, 16.419317], [-1.360099, 11.801454, 19.484681], [2.966792, 4.009643, 11.71123], [2.931114, 3.946805, 14.866046], [2.952785, 3.959987, 18.013081], [-0.040558, 7.865662, 11.708512], [-0.003366, 7.93158, 14.866046], [-0.015923, 7.883019, 17.986316], [-0.06443, 7.874831, 0.00091], [1.334281, 1.788391, 10.275151], [1.298946, 1.729457, 13.322831], [1.28759, 1.702236, 16.419317], [1.331648, 1.763387, 19.496854], [1.627406, 10.152416, 13.327344], [1.640157, 10.176149, 16.419317], [1.620369, 10.144198, 19.487324], [4.319292, 1.003802, 11.781326], [4.317476, 0.980122, 14.866046], [4.324883, 0.989747, 17.96594], [-1.40218, 10.869651, 11.805447], [-1.389728, 10.898262, 14.866046], [-1.385307, 10.887498, 17.959911], [-1.40129, 10.881222, -0.093733], [0.025556, 4.8187, 10.187129], [0.032618, 4.764435, 13.330994], [0.029156, 4.791092, 16.419317], [-0.00402, 4.707698, 19.545258], [2.895586, 7.112743, 13.330579], [2.898591, 7.087293, 16.419317], [2.861722, 6.994331, 19.532142]]}}, "run_times": ["r²SCAN relaxation of a strained layer in the DFT code, 2 runs (20 atoms): 32 to 33 s each on 16 vCPUs (AMD EPYC).", "r²SCAN bands and permittivity of a strained layer in the DFT code, 2 runs (20 atoms): 77 to 119 s each on 16 vCPUs (AMD EPYC, Intel Xeon).", "r²SCAN, HSE06, dielectric-dependent hybrid and spin–orbit levels of a strained layer in the DFT code, 2 runs (20 atoms): 49 to 58 s each on 16 vCPUs (AMD EPYC).", "r²SCAN relaxation of the superlattice (140 atoms): 97 s on 16 vCPUs (AMD EPYC)."]}